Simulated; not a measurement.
{"formula": "NaSbO3", "space_group": "R-3", "property": "spin–orbit splittings at the band edges", "method": {"name": "r²SCAN with spin–orbit coupling", "program": "dft", "known_error": "In our tests on 11 semiconductors with no atom heavier than tellurium, r²SCAN's split-off energies were typically 5% under the measured ones (in Carrier and Wei, arXiv:cond-mat/0403409), while its gaps are usually too narrow, and its spin splittings have had only one test against measurement (Sakano et al., arXiv:1205.3005)."}, "notes": ["The bands, and so the gap, were made self-consistent with spin–orbit coupling, with no atom moved.", "The crystal has an inversion, which with time reversal keeps every level twofold, so no band's spins are split.", "Coordinates of k are in the reciprocal axes of the conventional cell.", "The remaining notes are on the crystal's structure and ground state.", "The gap in r²SCAN is typically 20 to 30% too narrow, by our tests."], "caution": "The crystal's structure or ground state is in some doubt; see the notes after the results.", "structure": {"cell": {"a": 5.313, "c": 15.901}, "sites": [["Na", "6c", 0, 0, 0.1396], ["Sb", "6c", 0, 0, 0.3393], ["O", "18f", 0.0102, 0.3881, 0.9295]], "relaxed_in": "r²SCAN", "starting_structure": "a measured one from the Crystallography Open Database"}, "values": {"r²SCAN_gap_without_the_coupling_eV": 3.61, "r²SCAN_gap_with_the_coupling_eV": 3.62, "valence_top_at": "near k = (0.5, −0.33, 0.33)", "conduction_bottom_at": "Γ", "valence_spin_splitting_meV": 0, "valence_spin_splitting_coefficient_α_eV_Å": 0, "conduction_spin_splitting_meV": 0, "conduction_spin_splitting_coefficient_α_eV_Å": 0}, "measured": ["Measured: band gap 3.6 eV (ilmenite)."], "ground_state": {"method": "r²SCAN", "program": "dft", "energy_above_hull_meV_per_atom": 0, "magnetic_order": "none"}, "notes_on_the_results": {"notes": ["Without the coupling, neither edge is a threefold level that lies clear of the other bands, so no split-off energy is given.", "The remaining notes are on the crystal's structure and ground state.", "Learned potentials relaxed some other structures of this formula and put them higher, and DFT didn't calculate them, so one may still be lower."]}, "run_times": {"this_property": ["r²SCAN+SOC single point with band energies (10 atoms, 81 k-points, with a search for the band edges over many further k-points): 7 s on 16 vCPUs (AMD EPYC)."]}}